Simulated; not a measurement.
{"material": "amorphous La₅₃Ti₃₃Si₁₄ oxide", "family": "amorphous high-κ oxides", "design": {"base": "La", "second": "Si", "second_percent": 14, "third": "Ti", "third_percent": 33, "fourth": null, "fourth_percent": 0, "nitrogen": 0}, "nominal_atomic_percent": {"La": 19.38, "O": 63.44, "Si": 5.12, "Ti": 12.07}, "method": "One cell of this glass, which learned potentials quenched from the melt and DFT then relaxed. One cell's values scatter about the glass's. Springs kept the hot anions from pairing. So fast a quench leaves more disorder than a real glass has, and the composition may really crystallise or unmix. VASP then calculated the cells in r²SCAN+rVV10 at one k-point, without spin. A cell counts as relaxed if no force is over 0.15 eV/Å. A learned potential proposes how the ions follow a strain or a field, and directions in which it slides are pinned. That can leave one cell's modulus a fifth too high. The moduli are Voigt's averages, an upper bound. Neighbours are counted within 1.32 times the cation's usual distance to its three nearest anions, and their means are over the cations. The mean bond length averages each kind of bond's median. The formation energy is from the elements' crystals and molecules, whose runs had their own cutoff and k-meshes, with no correction. The electrons' responses are plain r²SCAN's. The spectrum is of independent electrons on a finer mesh, with the empty bands raised by HSE06's shift. Tauc's line is fitted where α is 30,000 to 200,000 per cm, and no gap is given where it ends well below the cells' lowest transitions. The index is at 633 nm, from ε∞ in a finite field, with that spectrum's dispersion.", "check_against_measurements": {"summary": "Against measurements on dense films and bulk glasses of oxides and oxynitrides, this method's mean error, and its root-mean-square error in a change, were: density 1% low and 5% (45 cases); Young's modulus 18% low and 21% (29 cases); index 1% high and 3% (34 cases); dielectric constant κ 3% low and 37% (76 cases); Tauc gap 13% low and 23% (31 cases, and 1 with no value). Over amorphous materials of all sorts, they were 1% high and 2% for 50 bond lengths, and 1% high and 13% for 53 coordination numbers. No formation energy or thermal conductivity was compared.", "properties": {"density": {"bar": "met", "least_change_taken_as_resolved": "12%"}, "Young's modulus": {"bar": "missed, with an error in a change of 21% (23% among films), against a bar of 11% and 64% for predicting no change", "least_change_taken_as_resolved": "26%"}, "refractive index": {"bar": "missed, with an error in a change of 4.1% among films, against a bar of 3.5% and 19% for predicting no change", "least_change_taken_as_resolved": "7%"}, "dielectric constant κ": {"bar": "missed, with an error in a change of 37% (45% among films), against a bar of 15% and 90% for predicting no change", "least_change_taken_as_resolved": "57%"}, "Tauc gap": {"bar": "missed, with an error in a change of 23%, against a bar of 9% and 39% for predicting no change", "least_change_taken_as_resolved": "26%"}, "mean bond length": {"bar": "missed, with an error in a change of 2.7% among films, against a bar of 2% and 22% for predicting no change", "least_change_taken_as_resolved": "4%"}, "mean coordination number": {"bar": "missed, with an error in a change of 13% (15% among films), against a bar of 10% and 69% for predicting no change", "least_change_taken_as_resolved": "17%"}}}, "known_limit": "In the comparison with measurements, five of nine films with much La or Zr had a calculated κ of 1.6 to 1.8 times the measured one, though two of LaLuO₃ had a third too little. So a rise in κ that comes from adding either may not be real.", "atoms_in_the_cell": {"La": 20, "O": 64, "Si": 5, "Ti": 12}, "density_g_per_cm3": 5.098, "youngs_modulus_gpa": 67.147, "mean_coordination": 6.054, "mean_bond_length_angstrom": 2.266, "formation_energy_ev_per_atom": -3.541, "bulk_modulus_gpa": 70.064, "shear_modulus_gpa": 25.05, "failures": [], "structure_from_the_learned_potential": {"cubic_cell_side_angstrom": 11.388, "positions_angstrom": {"La": [[1.252, 10.846, 10.126], [1.701, 7.467, 3.547], [7.681, 9.804, 3.921], [6.014, 3.562, 2.324], [1.5, 1.1, 6.362], [10.036, 3.595, 11.383], [1.833, 8.789, 7.349], [2.666, 2.435, 1.38], [1.148, 6.777, 10.645], [0.359, 10.919, 2.279], [4.105, 6.043, 7.238], [4.853, 11.108, 8.039], [6.933, 3.272, 8.403], [9.049, 9.282, 10.721], [9.358, 10.891, 7.566], [6.934, 8.129, 7.684], [8.948, 5.712, 4.607], [4.112, 10.21, 1.555], [0.674, 4.998, 6.925], [7.307, 6.208, 11.136]], "O": [[8.687, 7.54, 1.016], [8.106, 0.056, 5.63], [0.48, 4.777, 9.497], [2.277, 8.724, 9.985], [10.15, 1.921, 1.722], [1.052, 1.654, 3.395], [10.804, 9.849, 9.25], [8.463, 3.126, 4.835], [10.497, 6.856, 3.018], [6.53, 5.068, 4.144], [4.258, 4.064, 5.842], [6.284, 2.121, 6.432], [3.188, 8.891, 5.422], [10.754, 3.778, 3.887], [8.348, 1.097, 3.187], [5.939, 6.133, 1.761], [8.467, 3.994, 2.118], [8.948, 8.873, 6.06], [1.772, 4.246, 2.965], [8.671, 1.661, 8.524], [7.61, 1.584, 0.182], [7.565, 7.447, 3.856], [10.682, 1.51, 6.916], [2.415, 5.883, 5.422], [2.452, 11.082, 8.132], [4.302, 8.082, 0.689], [10.567, 5.799, 0.531], [4.111, 4.36, 1.028], [6.014, 7.572, 9.896], [1.98, 6.573, 8.063], [4.989, 4.55, 8.779], [4.332, 8.521, 8.146], [5.741, 9.796, 6.045], [7.412, 5.613, 7.394], [3.639, 6.044, 10.593], [2.143, 6.568, 1.375], [11.05, 2.07, 9.485], [6.055, 3.498, 10.983], [10.18, 9.783, 3.665], [3.108, 2.976, 10.265], [1.59, 3.359, 5.281], [9.984, 6.131, 6.691], [2.158, 9.551, 2.691], [0.877, 3.024, 0.151], [0.101, 10.325, 6.261], [0.43, 7.79, 5.504], [5.296, 7.28, 5.492], [7.614, 9.941, 8.792], [7.618, 10.434, 1.532], [3.911, 6.034, 3.274], [1.668, 2.913, 7.899], [5.211, 8.994, 3.569], [5.778, 1.361, 9.549], [3.991, 2.993, 3.588], [2.16, 0.147, 0.801], [4.567, 10.165, 10.391], [8.804, 7.209, 9.212], [9.907, 3.886, 7.779], [11.142, 8.332, 0.765], [3.84, 1.025, 6.058], [5.973, 1.59, 3.991], [5.036, 1.413, 0.889], [8.448, 4.6, 9.808], [10.032, 11.078, 0.494]], "Si": [[0.874, 3.204, 3.836], [10.229, 7.129, 1.438], [6.044, 1.803, 11.074], [4.773, 8.83, 5.152], [10.095, 2.342, 8.16]], "Ti": [[4.286, 8.446, 10.088], [3.893, 6.3, 1.213], [9.333, 2.78, 3.107], [4.296, 4.289, 10.442], [10.588, 9.081, 5.292], [9.005, 5.669, 8.211], [4.744, 2.315, 5.282], [1.272, 3.194, 9.655], [7.488, 1.604, 5.04], [5.947, 6.643, 3.617], [8.603, 0.516, 1.33], [3.171, 4.613, 4.338]]}}, "structure_relaxed_by_dft": {"cubic_cell_side_angstrom": 11.373, "positions_angstrom": {"La": [[1.188, 10.885, 10.131], [1.713, 7.463, 3.556], [7.68, 9.785, 3.874], [6.022, 3.545, 2.313], [1.495, 1.082, 6.327], [10.017, 3.577, 11.36], [1.804, 8.792, 7.369], [2.667, 2.433, 1.371], [1.138, 6.797, 10.642], [0.356, 10.922, 2.298], [4.087, 6.052, 7.228], [4.822, 11.1, 8.029], [6.924, 3.286, 8.362], [9.025, 9.279, 10.721], [9.348, 10.863, 7.526], [6.927, 8.116, 7.688], [8.918, 5.682, 4.644], [4.089, 10.207, 1.553], [0.67, 5.015, 6.907], [7.327, 6.188, 11.148]], "O": [[8.656, 7.562, 1.06], [8.114, 0.034, 5.579], [0.454, 4.778, 9.5], [2.276, 8.742, 9.991], [10.164, 1.909, 1.743], [1.047, 1.638, 3.429], [10.806, 9.811, 9.208], [8.442, 3.127, 4.822], [10.47, 6.824, 3.04], [6.507, 5.036, 4.143], [4.273, 4.062, 5.821], [6.272, 2.097, 6.423], [3.185, 8.899, 5.449], [10.731, 3.775, 3.922], [8.326, 1.102, 3.159], [5.931, 6.127, 1.758], [8.457, 3.989, 2.097], [8.93, 8.835, 6.05], [1.765, 4.232, 2.955], [8.639, 1.65, 8.474], [7.634, 1.602, 0.171], [7.559, 7.424, 3.868], [10.667, 1.489, 6.884], [2.432, 5.884, 5.426], [2.411, 11.091, 8.12], [4.281, 8.084, 0.707], [10.492, 5.791, 0.525], [4.109, 4.353, 1.024], [6.022, 7.553, 9.907], [1.964, 6.568, 8.08], [4.962, 4.533, 8.738], [4.331, 8.503, 8.148], [5.747, 9.79, 6.072], [7.425, 5.634, 7.372], [3.641, 6.052, 10.583], [2.129, 6.558, 1.377], [11.015, 2.074, 9.455], [6.056, 3.503, 10.956], [10.172, 9.739, 3.644], [3.093, 3.0, 10.252], [1.606, 3.367, 5.283], [9.989, 6.134, 6.697], [2.142, 9.557, 2.729], [0.858, 2.942, 0.135], [0.081, 10.294, 6.217], [0.434, 7.732, 5.516], [5.291, 7.279, 5.482], [7.64, 9.917, 8.785], [7.657, 10.421, 1.492], [3.904, 6.034, 3.269], [1.633, 2.909, 7.881], [5.205, 9.032, 3.575], [5.786, 1.354, 9.527], [3.988, 2.985, 3.571], [2.173, 0.146, 0.817], [4.595, 10.153, 10.372], [8.823, 7.198, 9.237], [9.877, 3.88, 7.73], [11.127, 8.312, 0.783], [3.826, 1.003, 6.013], [5.973, 1.591, 3.974], [5.052, 1.419, 0.887], [8.433, 4.579, 9.779], [10.073, 11.088, 0.452]], "Si": [[0.868, 3.202, 3.845], [10.197, 7.119, 1.46], [6.061, 1.807, 11.048], [4.771, 8.841, 5.162], [10.069, 2.333, 8.119]], "Ti": [[4.29, 8.438, 10.086], [3.885, 6.289, 1.213], [9.318, 2.78, 3.105], [4.298, 4.298, 10.422], [10.567, 9.019, 5.273], [9.012, 5.673, 8.22], [4.742, 2.31, 5.262], [1.26, 3.195, 9.633], [7.476, 1.596, 5.036], [5.945, 6.621, 3.616], [8.632, 0.528, 1.313], [3.171, 4.604, 4.336]]}}, "run_times": ["melt and quench on the learned potential PET-MAD-S 1.6 (with VASP's single points, to correct its pressure), 6 runs (96 to 101 atoms): 5,152 to 5,828 s each on 4 vCPUs (Intel Xeon).", "r²SCAN+rVV10 relaxation in VASP, 6 runs (96 to 101 atoms): 396 to 1,682 s each on 16 vCPUs (AMD EPYC, Intel Xeon).", "r²SCAN response to a field in VASP, 4 runs (96 to 101 atoms): 1,817 to 3,098 s each on 16 vCPUs (AMD EPYC, Intel Xeon).", "r²SCAN+rVV10 force constants in VASP, 4 runs (96 to 101 atoms): 840 to 1,661 s each on 16 vCPUs (AMD EPYC).", "r²SCAN+rVV10 elastic constants in VASP, 6 runs (96 to 101 atoms): 1,824 to 3,241 s each on 16 vCPUs (AMD EPYC, Intel Xeon).", "HSE06 levels in VASP, 4 runs (96 to 101 atoms): 355 to 518 s each on 16 vCPUs (AMD EPYC, Intel Xeon).", "r²SCAN optical spectrum in VASP, 4 runs (96 to 101 atoms): 924 to 1,655 s each on 16 vCPUs (AMD EPYC, Intel Xeon)."]}